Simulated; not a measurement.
{"formula": "ScAlCO", "space_group": "P6_3mc", "property": "point defect", "of": {"defect": "Si on Al's site"}, "method": {"name": "HSE06 supercell at one k-point, with the atoms held where r²SCAN left them after a search in PBEsol, and corrected for its size", "program": "VASP 6.6.1, with our DFT code for the band gap and the permittivities, and pydefect 0.10.1 for the correction"}, "notes": ["Charges from +1 to −1 were calculated, in a supercell of 72 atoms whose images lie 9.7 Å apart. There, at one mean-value k-point, away from Γ, VASP relaxed ten defect structures with PBEsol, and then, with r²SCAN, the best at each charge that the defect held. A relaxation stops, often at its first step in the second functional, once it is predicted to gain under 4 meV more in the first or 8 meV in the second, and that gain is counted. One that runs out of steps may have up to 50 meV left. The size correction (after Kumagai and Oba) uses a static permittivity of 13 to 22 by axis.", "Only the nearest neighbours are listed, so longer bonds may be left out.", "A shallow level's depth isn't the hybrid's own, since the model takes its mass and permittivity from the study in r²SCAN.", "The remaining notes are on the crystal's structure and ground state.", "The gap in r²SCAN is typically 20 to 30% too narrow, by our tests."], "caution": "Some of these results are doubtful; see the notes after them.", "values": {"host_band_gap_eV": 2.17, "stable_charges": [1, 0], "transition_levels": [{"charges": "+1/0", "above_valence_band_eV": 2.15, "below_conduction_band_eV": 0.02, "kind": "shallow donor"}]}, "structure": {"cell": {"a": 3.245, "c": 10.177}, "sites": [["Sc", "2b", "1/3", "2/3", 0], ["Al", "2a", 0, 0, 0.2167], ["C", "2b", "1/3", "2/3", 0.6381], ["O", "2a", 0, 0, 0.3932]], "relaxed_in": "r²SCAN", "starting_structure": "a calculated one from the Materials Project"}, "ground_state": {"method": "r²SCAN", "program": "our DFT code", "energy_above_hull_meV_per_atom": 0, "magnetic_order": "none"}, "notes_on_the_results": {"notes": ["VASP then ran HSE06 on two of the defect's structures and on the perfect cell, with the atoms held. Those are the states that were stable in r²SCAN or might become so, and the hybrid hasn't tested any other charge. The valence-band top is the perfect cell's highest level, moved by r²SCAN's step from its k-point to the true top, and the gap of 2.2 eV is HSE06's by our DFT code.", "As the Fermi level rises through the gap, the defect's charge goes from +1 to 0. (+1/0) is shallow: no deeper state of its electron was found, and a hydrogen-like model with a calculated band mass of 0.62 free-electron masses binds it by roughly 0.024 eV. No negative state was found to be stable in the gap.", "Counting from the valence-band top, the study from r²SCAN's energies, in the same gap, has (+1/0) shallow, about 0.024 eV from the conduction-band bottom by a hydrogen-like model.", "At a charge of +1, it has 1 O at 1.71 Å and 3 C at 1.91 Å, where Al had 1 O at 1.80 Å and 3 C at 2.04 Å.", "In HSE06 some of the charge is in a band at a charge of 0, so that state is left out.", "At a charge of −1 the extra electrons spread widely from each of the search's usual starting structures that settled in PBEsol, whose conduction band lies too low. So four distorted starting structures were relaxed again at a k-point where that band lies 0.30 eV higher. None gave a settled structure with those electrons localised in the gap. A DX centre isn't ruled out.", "These further numbers aren't settled. A state at a charge of 0 isn't counted, since some of the charge is in a band. If it is counted, then by HSE06's own states, at +1 and 0, (+1/0) lies 0.03 eV below the conduction-band bottom. The energy of so spread an electron depends on the cell. At its one k-point, the perfect crystal's lowest empty level lies 0.33 eV above the conduction-band bottom, and the electron gains up to 0.16 eV by exchange with itself."], "on_the_method": {"known_error": "Twenty donors' levels were 0.13 eV from measured ones on average, but the eight deeper than 0.1 eV were 0.3 off and the worst 1.2."}}, "run_times": {"this_property": ["Our DFT code, r²SCAN single point (8 atoms, 147 k-points): 4 s on 4 vCPUs (Intel Xeon 6975P-C).", "Our DFT code, HSE06 single point with band energies (8 atoms, 147 k-points, bands at 2 k-points): 23 s on 16 vCPUs (AMD EPYC).", "Our DFT code, r²SCAN single point with band energies (8 atoms, 243 k-points, bands at 4 k-points): 5 s on 4 vCPUs (AMD EPYC).", "Our DFT code, r²SCAN DFPT Γ-point phonons, permittivity and Born charges with their ground state (8 atoms, 243 k-points, 576-point k-mesh for the density and further k-points of its own for the field's response): 21 s on 16 vCPUs (AMD EPYC).", "pydefect, finite-size charge corrections, 12 runs: 2 to 3 s each on 4 vCPUs (AMD EPYC), summing to 30 s.", "Its runs, timed or not, include those on the perfect crystal, and the semilocal search for the defect's structures."]}}